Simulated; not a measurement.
{"formula": "CsBa(CO3)2", "space_group": "C2/c", "property": "magnetic ground state among collinear orders", "method": {"name": "r²SCAN", "program": "dft", "known_error": "On oxides and halides that come out as metals without a U in our tests, it told rightly whether a magnet has a net moment or is an antiferromagnet in 25 of 44, and gave moments to 32 of 38 that have no magnetic order. Its competing phases and elements may have used any of our builds. Put on one zero, their energies agreed within 0.13 meV per atom in nine of ten, but about one magnetic run in fifty ended in another state."}, "notes": ["The moments are spins alone, and a site's is that within a sphere whose radius is about 0.4 of its atom's shortest bond.", "A label such as O1 counts that element's sites, in the structure's order.", "r²SCAN can give a metal moments that are too large, or that the real one lacks, and can choose the wrong order."], "caution": "Some of these results are doubtful; see the notes after them.", "values": {"magnetic_order": "ferromagnetic", "kind_of_order_is_decided_in_this_method": false, "net_moment_μB_per_formula_unit": 1.0, "magnetisation_T": 0.063, "site_moments_μB": {"O1": 0.1, "O2": 0.11, "O3": 0.11}, "spin_polarisation_at_fermi_level_percent": -100, "whole_band_gap_of_the_insulating_spin_eV": 5.89, "list_of_orders": [{"order": "parallel spins", "energy_meV_per_magnetic_atom": 0}, {"order": "no moments", "energy_meV_per_magnetic_atom": 23}]}, "structure": {"cell": {"a": 9.608, "b": 10.697, "c": 7.842, "beta": 113.45}, "sites": [["Cs", "4e", 0, 0.1306, 0.25], ["Ba", "4e", 0, 0.6123, 0.25], ["C", "8f", 0.233, 0.3863, 0.2625], ["O", "8f", 0.1033, 0.3871, 0.1243], ["O", "8f", 0.1818, 0.2095, 0.7056], ["O", "8f", 0.2266, 0.0182, 0.6315]], "relaxed_in": "r²SCAN", "starting_structure": "a calculated one from the Alexandria database"}, "ground_state": {"method": "r²SCAN", "program": "dft", "energy_above_hull_meV_per_atom": 68}, "notes_on_the_results": {"notes": ["A rougher run with slight opposed spins ended close enough in energy to parallel spins that those may not be the lowest, so the kind of order isn't decided.", "By their coarse meshes of k-points, the list's energies can be several meV off.", "The polarisation is averaged over about 0.1 eV, and is negative since it favours the minority spin.", "This is the lowest state found from nine collinear starts. The list's distances and energies, per O, are from rougher runs with fewer k-points, on the structure relaxed from parallel spins. With the two compared states relaxed and with the full k-points, the best other state lies 23 meV per O higher. One rougher run, whose opposed spins are slight within the atomic spheres, ended 4.8 meV per O above parallel spins, and isn't counted among the other states. So parallel spins may lead by less or not at all.", "It is a half-metal, with its gap in the majority spin. The crystal's carriers and moments are those of holes in its anions' p bands. A functional without exact exchange spreads such holes too far, and so can a hybrid on the same symmetric structure. A real crystal would probably trap them, on single anions or in bonds between two, and not be a magnetic metal."]}}